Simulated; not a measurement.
{"formula": "Ba2TiO4", "space_group": "I4/mmm", "property": "elastic stiffness", "method": {"name": "r²SCAN, from the stresses under strains of about 1% with the atoms relaxed, at 0 K", "program": "dft", "known_error": "In our tests of r²SCAN on semiconductors and insulators without moments, the bulk modulus was typically 6% from the measured one (167 crystals), and the shear modulus 4%, mostly too high (57)."}, "notes": ["The constants are the independent ones, in Voigt's notation, with x along a and y in the plane of a and b.", "The first three moduli are a polycrystal's, as Hill's means of Reuss's and Voigt's bounds, and they give the sound speeds and the Debye temperature. The hydrostatic bulk modulus is a single crystal's, in the limit of zero pressure. The minimum conductivity is Cahill's estimate of what vibrations alone would carry in the same solid fully disordered, at high temperature, and isn't the crystal's.", "An elastically stable crystal can still have unstable vibrations.", "The remaining notes are on the crystal's structure and ground state.", "The gap in r²SCAN is typically 20 to 30% too narrow, by our tests."], "structure": {"cell": {"a": 4.006, "c": 13.346}, "sites": [["Ba", "4e", 0, 0, 0.3554], ["Ti", "2a", 0, 0, 0], ["O", "4c", 0, 0.5, 0], ["O", "4e", 0, 0, 0.1478]], "relaxed_in": "r²SCAN", "starting_structure": "a calculated one from the Alexandria database"}, "values": {"bulk_modulus_GPa": 114, "shear_modulus_GPa": 57.8, "young_modulus_GPa": 148, "poisson_ratio": 0.28, "elastically_stable": true, "elastic_constants_GPa": {"C11": 211, "C12": 78.2, "C13": 68.4, "C33": 177, "C44": 41.9, "C66": 90.0}, "density_g_per_cm3": 5.99, "hydrostatic_bulk_modulus_GPa": 113, "bulk_modulus_bounds_GPa": [113, 114], "shear_modulus_bounds_GPa": [55.3, 60.3], "universal_anisotropy_index": 0.46, "bulk_over_shear_modulus": 1.97, "young_moduli_along_x_y_z_GPa": [170, 170, 144], "linear_compressibilities_along_x_y_z_per_TPa": [2.6, 2.6, 3.65], "longitudinal_sound_speed_km_per_s": 5.64, "transverse_sound_speed_km_per_s": 3.11, "mean_sound_speed_km_per_s": 3.46, "debye_temperature_K": 415, "minimum_lattice_thermal_conductivity_W_per_m_K": 1.1}, "measured": ["Measured on Ba2TiO4 (P21/c): density 5.3 g/cm³ (pycnometric)."], "ground_state": {"method": "r²SCAN", "program": "dft", "energy_above_hull_meV_per_atom": 15, "magnetic_order": "none"}, "notes_on_the_results": {"notes": ["The remaining notes are on the crystal's structure and ground state.", "The crystal lies 15 meV per atom above another structure of this formula, a measured one (COD 2107242) in space group P2_1/c."]}, "run_times": {"this_property": ["r²SCAN relaxation in a fixed cell for the elastic constants, 5 runs (7 atoms, 147 k-points): from 5 s (1 step) to 12 s (4 steps) on 4 vCPUs (AMD EPYC), summing to 47 s."]}}